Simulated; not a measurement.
{"formula": "C12H8MnN8", "space_group": "P2_1", "property": "effective masses", "method": {"name": "r²SCAN+rVV10 without spin–orbit coupling or phonons, as the bare bands' conductivity masses, averaged over each edge's carriers at 300 K", "program": "The DFT code and BoltzTraP2 26.3.1", "known_error": "We have no test on magnets or on bands as narrow as its electrons' and holes', whose masses depend strongly on the functional, and whose real carriers often hop as small polarons."}, "notes": ["The layers lie in the ab plane.", "A carrier's mass is the harmonic mean over directions.", "The distance to the next band is the least at one k-point, among the states within 0.1 eV of the edge.", "The moments are held in their order, which a real crystal may have lost at 300 K. Another order, even of nearly the same energy, can halve or double a heavy mass.", "Values are capped at 50 mₑ. A heavier mass is only rough, and the interpolation's noise can make it far too light.", "Coordinates of k are in the reciprocal axes of the conventional cell.", "The remaining notes are on the crystal's structure and ground state.", "r²SCAN makes azides too stable beside N₂. So an azide can seem stable though the real one would release energy by giving off N₂.", "Without a U, the gap in r²SCAN+rVV10 of a compound with moments on an open d shell can be several times too narrow.", "r²SCAN+rVV10 can choose the wrong magnetic order, or give one to a crystal that really has none."], "caution": "Some of these results are doubtful; see the notes after them.", "values": {"electron_mass_mₑ": 27, "electron_masses_by_direction_mₑ": {"along b": 16, "at 8° from the normal to the bc plane": 28, "at 8° from c": "over 50"}, "electron_mass_within_layers_mₑ": 21, "electron_density_of_states_mass_mₑ": 15, "effective_density_of_conduction_states_at_300_K_per_cm3": 1.4e+21, "conduction_bottom_at": "zone-boundary point k = (0, 0.5, 0.5)", "distance_to_the_next_conduction_band_of_its_spin_eV": 0.01, "hole_mass_mₑ": "over 50", "hole_masses_by_direction_mₑ": {"at 2° from a": "over 50", "along b": "over 50", "at 2° from the normal to the ab plane": "over 50"}, "hole_mass_within_layers_mₑ": "over 50", "hole_density_of_states_mass_mₑ": 22, "effective_density_of_valence_states_at_300_K_per_cm3": 2.6e+21, "valence_top_at": "zone-boundary point k = (0.5, 0.5, 0)", "distance_to_the_next_valence_band_of_its_spin_eV": 0.03}, "structure": {"cell": {"a": 8.477, "b": 6.521, "c": 11.744, "beta": 111.3}, "sites": [["Mn", "2a", 0.2098, -0.003, 0.0222], ["C", "2a", 0.0094, 0.1341, 0.7673], ["C", "2a", 0.0959, 0.9554, 0.7445], ["C", "2a", 0.1057, 0.9123, 0.6312], ["C", "2a", 0.1282, 0.9022, 0.2449], ["C", "2a", 0.1883, 0.7352, 0.618], ["C", "2a", 0.2258, 0.0896, 0.2834], ["C", "2a", 0.2391, 0.6578, 0.827], ["C", "2a", 0.2537, 0.6035, 0.7169], ["C", "2a", 0.2775, 0.1661, 0.4021], ["C", "2a", 0.3435, 0.365, 0.2198], ["C", "2a", 0.3646, 0.3509, 0.4279], ["C", "2a", 0.3964, 0.4538, 0.335], ["N", "2a", 0.0086, 0.1679, 0.8801], ["N", "2a", 0.0751, 0.777, 0.3143], ["N", "2a", 0.0791, 0.8416, 0.1276], ["N", "2a", 0.1654, 0.8311, 0.842], ["N", "2a", 0.2614, 0.1867, 0.1943], ["N", "2a", 0.3817, 0.2097, 0.9818], ["N", "2a", 0.425, 0.7921, 0.1122], ["N", "2a", 0.4772, 0.2485, 0.9339], ["H", "2a", 0.0479, 1.0157, 0.5553], ["H", "2a", 0.1977, 0.7025, 0.5301], ["H", "2a", 0.2479, 0.0812, 0.471], ["H", "2a", 0.2865, 0.5587, 0.9063], ["H", "2a", 0.317, 0.4618, 0.7111], ["H", "2a", 0.3675, 0.4388, 0.1451], ["H", "2a", 0.4065, 0.4152, 0.5194], ["H", "2a", 0.46, 0.6008, 0.3494]], "relaxed_in": "r²SCAN+rVV10", "starting_structure": "a measured one from the Crystallography Open Database"}, "ground_state": {"method": "r²SCAN+rVV10", "program": "dft", "energy_above_hull_meV_per_atom": 234, "magnetic_order": "antiferromagnetic"}, "notes_on_the_results": {"notes": ["The conduction band comes within 0.02 eV of its bottom at Γ too.", "Electrons, whose edge lies at the zone-boundary point k = (0, 0.5, 0.5): 16.2 mₑ along b, 28.0 at 8° from the normal to the bc plane and 72 at 8° from c, with a harmonic mean of 27.0. Within the layers the mass runs from 16.2 mₑ along b to 28.9 along a, with a harmonic mean of 20.8. Their band comes within 0.02 eV of that edge at Γ, where the gap counts as direct. Their density-of-states mass, with all bands and valleys, is 14.6 mₑ. At the edge's own wavevector, the next band of its spin lies 0.10 eV higher. Among the states within 0.1 eV of the edge, that vertical distance falls to about 0.01 eV.", "The valence band comes within 0.02 eV of its top at Γ too.", "Holes, whose edge lies at the zone-boundary point k = (0.5, 0.5, 0): 83 mₑ at 2° from a, 130 along b and 640 at 2° from the normal to the ab plane, with a harmonic mean of 140. Within the layers the mass runs from 83 mₑ along a to 130 along b, with a harmonic mean of 100. Their band comes within 0.02 eV of that edge at Γ, where the gap counts as direct. Their density-of-states mass, with all bands and valleys, is 21.9 mₑ. At the edge's own wavevector, the next band of its spin lies 0.06 eV lower. Among the states within 0.1 eV of the edge, that vertical distance falls to about 0.03 eV.", "HSE06 puts the conduction bottom at zone-boundary point k = (0, 0, 0.5), so the electrons' masses may differ from these.", "The gap of these bands, 1.84 eV, is well under HSE06's, 3.23, so their edges may be other states than the real ones, or have other shapes.", "The remaining notes are on the crystal's structure and ground state.", "Its volume ends 5% smaller than in the measured structure from which it began. The calculation leaves out thermal and zero-point expansion."]}, "run_times": {"this_property": ["r²SCAN+rVV10 single point with band energies, 5 runs (58 atoms, 72 k-points, spin-polarised): from 99 s (bands at 2 k-points) to 5.1 min (bands at 320 k-points) on 16 vCPUs (AMD EPYC), summing to 19 min.", "BoltzTraP2, band interpolation and Boltzmann transport (58 atoms, 12 bands, 311 irreducible k-points): 4 s on 4 vCPUs (Intel Xeon).", "Together these used 5.0 vCPU-hours."]}}